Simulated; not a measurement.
{"formula": "La6As3PSe2", "space_group": "C2/m", "property": "relaxed structure and formation energy", "method": {"name": "r²SCAN+rVV10", "program": "dft"}, "notes": ["A learned potential took the relaxation's first steps, and DFT finished it. No distortion of lower symmetry was looked for, except any that an order of spins or orbitals brings, so the crystal may be unstable against one.", "The hull is built from a list of measured and predicted phases of these elements, in the same method. Most of those were relaxed by a learned potential and then loosely by DFT, which in a few left the potential's cell as it was.", "The states at the Fermi level are averaged over about 0.1 eV.", "A label such as La1 counts that element's sites, in the structure's order.", "The formation energy is relative to double hcp La, grey As, black P (measured enthalpies usually start from red P or else from white P, which lies higher) and trigonal Se.", "Our list of phases has no other structure of this formula, so none was compared."], "values": {"formation_energy_eV_per_atom": -2.032, "energy_above_hull_meV_per_atom": 6, "cohesive_energy_eV_per_atom": 5.66, "band_gap_eV": 0.0, "states_at_fermi_level_per_eV_per_atom": 0.31, "unenhanced_sommerfeld_coefficient_mJ_per_K2_per_mol_of_atoms": 0.73, "density_g_per_cm3": 6.02, "volume_Å3_per_atom": 28.67, "magnetic_order": "none", "dimensions_of_bonding": 3, "is_polar": false, "nearest_neighbours_Å": {"La–As": 3.01, "La–P": 3.01, "La–Se": 3.09}, "neighbours": {"La1": "3 As (1 at 3.01 and 2 at 3.02 Å) and 3 Se (2 at 3.09 and 1 at 3.10 Å) [LaAs₃Se₃ octahedron]", "La2": "1 P at 3.01 Å, 3 As (2 at 3.03 and 1 at 3.08 Å) and 2 Se at 3.11 Å [LaPAs₃Se₂ octahedron]", "La3": "2 P at 3.03 Å, 3 As (1 at 3.06 and 2 at 3.10 Å) and 1 Se at 3.10 Å [LaP₂As₃Se octahedron]", "As1": "6 La (2 at 3.01 and 4 at 3.10 Å)", "As2": "6 La at 3.02 to 3.08 Å", "P": "6 La (2 at 3.01 and 4 at 3.03 Å)", "Se": "6 La (2 at 3.09, 2 at 3.10 and 2 at 3.11 Å)"}, "lowest_mixture_of_other_formulas": [{"formula": "La3As2Se", "space_group": "Immm", "share_of_atoms": 0.667, "formation_energy_eV_per_atom": -2.037, "structure_is_from": "Alexandria"}, {"formula": "La4AsP2Se", "space_group": "P2/m", "share_of_atoms": 0.222, "formation_energy_eV_per_atom": -1.995, "structure_is_from": "Alexandria"}, {"formula": "La2PSe", "space_group": "R-3m", "share_of_atoms": 0.111, "formation_energy_eV_per_atom": -2.127, "structure_is_from": "Alexandria"}], "energy_above_that_mixture_meV_per_atom": 6}, "structure": {"cell": {"a": 18.852, "b": 4.327, "c": 8.665, "beta": 103.16}, "sites": [["La", "4i", 0.1638, 0, 0.0886], ["La", "4i", 0.1641, 0, 0.5765], ["La", "4i", 0.4984, 0, 0.7435], ["As", "2a", 0, 0, 0], ["As", "4i", 0.3319, 0, 0.6669], ["P", "2c", 0, 0, 0.5], ["Se", "4i", 0.3326, 0, 0.1648]], "relaxed_in": "r²SCAN+rVV10", "before_relaxation": {"source": "a calculated one from the Alexandria database", "space_group": "C2/m", "cell": {"a": 18.92, "b": 4.342, "c": 8.684, "beta": 103.19}, "sites": [["La", "4i", 0.1638, 0, 0.0881], ["La", "4i", 0.1639, 0, 0.5762], ["La", "4i", 0.4983, 0, 0.743], ["As", "2a", 0, 0, 0], ["As", "4i", 0.3318, 0, 0.667], ["P", "2c", 0, 0, 0.5], ["Se", "4i", 0.3328, 0, 0.1654]]}}, "notes_on_the_results": {"notes": ["Through its 3 As and 3 Se, La1 shares edges with 12 La, and corners with 6 La (La–As/Se–La 177 to 180°). Through its 3 As, 1 P and 2 Se, La2 shares edges with 12 La, and corners with 6 La (La–P/As/Se–La 177 to 180°). Through its 3 As, 2 P and 1 Se, La3 shares edges with 12 La, and corners with 6 La (La–P/As/Se–La 178 to 180°).", "No lower state came from starting with parallel spins."], "on_the_method": {"known_error": "On compounds with a large volume per atom in our tests, it missed measured formation enthalpies by 0.06 eV per atom and volumes by 1.7% on average. Its competing phases and elements may have used any of our builds. Put on one zero, their energies agreed within 0.13 meV per atom in nine of ten, but about one magnetic run in fifty ended in another state."}}, "run_times": {"relaxation_and_ground_state": ["The learned potential PET-MAD, first guess at the structure, which DFT may not use (12 atoms): 16 s on 4 vCPUs (AMD EPYC).", "r²SCAN+rVV10 single point (12 atoms, 36 k-points, spin-polarised): 13 s on 4 vCPUs (AMD EPYC).", "r²SCAN+rVV10 single point, 4 runs (12 atoms): from 7 s (96 k-points, spin-polarised, light settings) to 15 s (288 k-points) on 16 vCPUs, summing to 41 s.", "r²SCAN+rVV10 relaxation (12 atoms, 135 k-points, 4 steps): 10 s on 16 vCPUs (AMD EPYC).", "r²SCAN+rVV10 single point with band energies (12 atoms, 162 k-points, bands at 204 k-points): 22 s on 16 vCPUs (AMD EPYC).", "Together these used 21 vCPU-minutes."]}}